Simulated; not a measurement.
{"material": "GaN with Dy on 33.3% of the cation sites, stress-free", "series": ["GaN with 16 X on cation sites, in a cell of 48 formula units, stress-free: the element X changes", "GaN with n Dy on cation sites, in a cell of 48 formula units, stress-free: the number n changes"], "method": "Plane-wave PAW DFT in our DFT code, with static nuclei, in a neutral periodic cell of 48 formula units, Ga32Dy16N48. Structures were searched with the learned potential PET-MAD, which also proposed the steps, and relaxed on r²SCAN+rVV10's forces at the k-point (¼, ¼, ¼). Values in r²SCAN, PBEsol and LDA are each relaxed again in that functional, on its own lattice, and HSE06's are single points on the r²SCAN+rVV10 structures. Energies, gaps and charges are taken on four k-points that include Γ, after a search for lower electronic states, which also tries spin in the main method, and in the others if the gap is narrow. A gap is between the last filled and the first empty level there, a defect's included. The smooth cutoff is centred at 570 eV, or 510 eV in HSE06. The cell's size and c/a are free, and it keeps its hexagonal or cubic shape. The cations are in one fixed quasi-random arrangement. The 4f shell of Dy is held in the core. Coordinations are Hoppe's effective ones, with their weighted bond lengths. The layered structure is the wurtzite's own cell, relaxed with each column's mean buckling held at zero, so it needn't be a minimum. Rock salt and zinc blende have a quasi-random arrangement of their own. Two cells' levels are lined up by the mean electrostatic potential at their N atoms. There is no vibrational, surface or interface energy.", "known_errors": ["The checks against measurements give mean differences, for r²SCAN+rVV10 unless another method is named. Our marks were set beforehand. A value's is in brackets, and changes between compositions or stresses have to be within 50% of their size, with 80% going the right way.", "The lattice constant a, against AlScN and GaScN films: 0.8% off on 13 values (mark 1%); the changes are 31% off; 9 of 9 go the right way. This met our marks.", "The ratio c/a, against AlScN, AlBN, GaScN and ZnMgO films: 0.9% off on 20 values (mark 1.5%); the changes are 33% off; 12 of 12 go the right way. This met our marks.", "The HSE06 gap, against AlScN, AlBN, AlYN and ZnMgO films: 12% off on 13 values (mark 10%); the changes are 39% off; 7 of 8 go the right way. This missed our marks.", "The dopant's share past which rock salt is lower than wurtzite, against where it first appears in films: 33% off on 4 values (mark 25%). This missed our marks. It's 49% against 35 to 40% in AlScN, 37% against 58% in ZnMgO, and 19% against 30% in AlCrN.", "Other dopants weren't checked, nor the effects of vacancies or strain.", "VASP's r²SCAN+rVV10 differs by 1% on 7 energies (of 339 meV per formula unit on average).", "In undoped crystals, on 33 energies (of 350 meV per formula unit on average), the differences from the RPA are 3% for r²SCAN+rVV10, 5% for r²SCAN, 9% for PBEsol, 6% for LDA and 4% for HSE06.", "A doped cell's stress-free phases are searched twice, the second time harder. So a lower form may remain.", "Another quasi-random arrangement of the dopants changed 36 energies between phases by 5% on average, and 27 meV per formula unit at most."], "doubts": ["Some of these results are doubtful; see the notes after them."], "energy_over_the_wurtzite_phase_meV_per_formula_unit": {"layered hexagonal (held flat)": {"r²SCAN+rVV10": 263.9, "r²SCAN": 269.4, "PBEsol": 238.6, "LDA": 246.9, "HSE06": 268.1, "methods_agree_on_the_sign": "yes"}, "rock salt": {"r²SCAN+rVV10": 429.4, "PBEsol": 402.3, "LDA": 407.3, "HSE06": 479.5, "methods_agree_on_the_sign": "yes among these, but there is no value in r²SCAN"}, "zinc blende": {"r²SCAN+rVV10": 67.1, "r²SCAN": 66.4, "PBEsol": 62.8, "LDA": 63.4, "HSE06": 72.0, "methods_agree_on_the_sign": "yes"}}, "lowest_of_these": {"r²SCAN+rVV10": "wurtzite", "r²SCAN": "wurtzite", "PBEsol": "wurtzite", "LDA": "wurtzite", "HSE06": "wurtzite"}, "changes": {"from": "GaN, stress-free", "the layered hexagonal (held flat) phase's energy over the wurtzite phase's, in meV per formula unit": {"r²SCAN+rVV10": -226.3, "r²SCAN": -226.0, "PBEsol": -229.5, "LDA": -240.1, "HSE06": -221.6, "methods_agree_on_the_sign": "yes"}, "the rock salt phase's energy over the wurtzite phase's, in meV per formula unit": {"r²SCAN+rVV10": -461.9, "PBEsol": -458.2, "LDA": -473.3, "HSE06": -475.6, "methods_agree_on_the_sign": "yes among these, but there is no value in r²SCAN"}, "the zinc blende phase's energy over the wurtzite phase's, in meV per formula unit": {"r²SCAN+rVV10": 53.4, "r²SCAN": 52.4, "PBEsol": 51.2, "LDA": 52.6, "HSE06": 53.1, "methods_agree_on_the_sign": "yes"}, "the wurtzite phase's gap, in eV": {"r²SCAN+rVV10": -0.15, "r²SCAN": -0.14, "PBEsol": -0.1, "LDA": -0.17, "HSE06": -0.24, "methods_agree_on_the_sign": "yes"}, "the wurtzite phase's last filled and first empty levels, in eV": {"HSE06": [-0.57, -0.81]}}, "phases": {"wurtzite": {"search": "PET-MAD relaxed 51 starts, of which 51 kept this phase, and r²SCAN+rVV10 refined 2.", "r²SCAN+rVV10": {"a_A": 3.394, "c_A": 5.316, "c_over_a": 1.566, "mean_u": 0.3882, "least_and_most_buckling_of_a_column_A": [0.33, 0.74], "volume_per_cation_site_A3": 26.51, "by_element": {"Ga": {"coordination": 3.9, "bond_A": 1.973, "bader_charge_e": 1.62}, "Dy": {"coordination": 4.0, "bond_A": 2.235, "bader_charge_e": 1.89}, "N": {"coordination": 3.6, "bond_A": 2.02, "bader_charge_e": -1.71}}}, "r²SCAN": {"a_A": 3.402, "c_A": 5.335}, "PBEsol": {"a_A": 3.395, "c_A": 5.313}, "LDA": {"a_A": 3.363, "c_A": 5.264}, "gap_eV": {"r²SCAN+rVV10": 2.22, "r²SCAN": 2.22, "PBEsol": 1.79, "LDA": 1.96, "HSE06": 3.02}}, "layered hexagonal (held flat)": {"r²SCAN+rVV10": {"a_A": 3.536, "c_A": 4.826, "c_over_a": 1.365, "mean_u": 0.5, "least_and_most_buckling_of_a_column_A": [0.0, 0.0], "volume_per_cation_site_A3": 26.13, "by_element": {"Ga": {"coordination": 3.6, "bond_A": 1.983, "bader_charge_e": 1.62}, "Dy": {"coordination": 4.6, "bond_A": 2.265, "bader_charge_e": 1.9}, "N": {"coordination": 3.5, "bond_A": 2.042, "bader_charge_e": -1.72}}}, "r²SCAN": {"a_A": 3.541, "c_A": 4.871}, "PBEsol": {"a_A": 3.542, "c_A": 4.792}, "LDA": {"a_A": 3.51, "c_A": 4.741}, "gap_eV": {"r²SCAN+rVV10": 1.47, "r²SCAN": 1.51, "PBEsol": 1.05, "LDA": 1.23, "HSE06": 2.18}, "last_filled_and_first_empty_levels'_shifts_from_the_wurtzite_phase_eV": {"HSE06": [0.75, -0.1]}}, "rock salt": {"search": "PET-MAD relaxed 67 starts, of which 56 kept this phase, and r²SCAN+rVV10 refined 5.", "r²SCAN+rVV10": {"a_A": 4.572, "volume_per_cation_site_A3": 23.89, "by_element": {"Ga": {"coordination": 4.1, "bond_A": 2.035, "bader_charge_e": 1.6}, "Dy": {"coordination": 5.5, "bond_A": 2.361, "bader_charge_e": 1.94}, "N": {"coordination": 4.0, "bond_A": 2.105, "bader_charge_e": -1.72}}}, "PBEsol": {"a_A": 4.558}, "LDA": {"a_A": 4.514}, "gap_eV": {"r²SCAN+rVV10": 1.64, "PBEsol": 1.22, "LDA": 1.41, "HSE06": 2.32}, "last_filled_and_first_empty_levels'_shifts_from_the_wurtzite_phase_eV": {"HSE06": [0.58, -0.13]}}, "zinc blende": {"search": "PET-MAD relaxed 51 starts, of which 51 kept this phase, and r²SCAN+rVV10 refined 2.", "r²SCAN+rVV10": {"a_A": 4.737, "volume_per_cation_site_A3": 26.58, "by_element": {"Ga": {"coordination": 4.0, "bond_A": 1.973, "bader_charge_e": 1.6}, "Dy": {"coordination": 4.0, "bond_A": 2.23, "bader_charge_e": 1.87}, "N": {"coordination": 3.6, "bond_A": 2.021, "bader_charge_e": -1.69}}}, "r²SCAN": {"a_A": 4.75}, "PBEsol": {"a_A": 4.738}, "LDA": {"a_A": 4.693}, "gap_eV": {"r²SCAN+rVV10": 2.16, "r²SCAN": 2.16, "PBEsol": 1.72, "LDA": 1.88, "HSE06": 2.95}, "last_filled_and_first_empty_levels'_shifts_from_the_wurtzite_phase_eV": {"HSE06": [0.01, -0.07]}}}, "r²SCAN+rVV10_structure_of_the_wurtzite_phase": {"cell_A": [[10.182, 0.0, 0.0], [0.0, 11.757, 0.0], [0.0, 0.0, 10.632]], "fractional_positions": {"Ga": "0.9989 0.0155 0.9965; 0.1682 0.2410 0.9992; 0.9975 0.1571 0.2488; 0.9920 0.0111 0.5036; 0.1464 0.2568 0.5019; 0.9922 0.1718 0.7507; 0.1623 0.4126 0.7524; 0.9903 0.6720 0.2628; 0.1536 0.9279 0.2612; 0.9872 0.4943 0.5141; 0.9923 0.6709 0.7434; 0.1570 0.9213 0.7503; 0.3331 0.1691 0.2656; 0.5100 0.4046 0.2620; 0.5164 0.2480 0.4977; 0.3379 0.4946 0.0114; 0.5018 0.7453 0.9958; 0.5189 0.9207 0.2607; 0.5173 0.7495 0.5068; 0.5079 0.9093 0.7432; 0.8311 0.2452 0.9943; 0.6744 0.1581 0.2625; 0.6794 0.9955 0.5039; 0.8326 0.2481 0.5063; 0.6764 0.1620 0.7429; 0.8297 0.4120 0.7482; 0.6539 0.4979 0.9965; 0.8419 0.9214 0.2606; 0.6817 0.5019 0.5080; 0.8290 0.7509 0.5095; 0.6745 0.6690 0.7466; 0.8421 0.9247 0.7437", "Dy": "0.1558 0.4062 0.2346; 0.9917 0.4930 0.9735; 0.1454 0.7601 0.0118; 0.1540 0.7558 0.4895; 0.3345 0.9954 0.0129; 0.5047 0.2571 0.0108; 0.3431 0.0010 0.4786; 0.3258 0.1621 0.7337; 0.5102 0.4162 0.7386; 0.3441 0.6737 0.2362; 0.3320 0.4910 0.4842; 0.3336 0.6712 0.7577; 0.6709 0.0006 0.9964; 0.8293 0.4090 0.2509; 0.8225 0.7581 0.9876; 0.6746 0.6688 0.2518", "N": "0.9980 0.0015 0.1866; 0.1663 0.2200 0.1850; 0.9910 0.1693 0.4369; 0.1342 0.4126 0.4423; 0.0001 0.0110 0.6878; 0.1392 0.2593 0.6857; 0.9994 0.1765 0.9375; 0.1857 0.4035 0.9496; 0.9899 0.5240 0.1811; 0.1511 0.7628 0.2296; 0.9722 0.6519 0.4478; 0.1434 0.9382 0.4395; 0.9967 0.4992 0.7068; 0.1479 0.7600 0.7041; 0.9902 0.6686 0.9219; 0.1500 0.9352 0.9338; 0.3406 0.0004 0.2339; 0.5058 0.2395 0.2222; 0.3287 0.1957 0.4529; 0.5308 0.4092 0.4490; 0.3337 0.9747 0.6928; 0.5200 0.2346 0.6804; 0.3278 0.1693 0.9422; 0.4923 0.4315 0.9434; 0.3503 0.4814 0.2071; 0.5155 0.7765 0.1754; 0.3535 0.6787 0.4508; 0.5338 0.9045 0.4415; 0.3146 0.4919 0.6918; 0.5225 0.7518 0.6877; 0.3322 0.6606 0.9804; 0.5016 0.8960 0.9243; 0.6768 0.0013 0.2091; 0.8344 0.2280 0.1810; 0.6756 0.1599 0.4467; 0.8324 0.4104 0.4615; 0.6733 0.9982 0.6912; 0.8329 0.2493 0.6903; 0.6774 0.1732 0.9246; 0.8024 0.4033 0.9351; 0.6495 0.4895 0.1806; 0.8513 0.7672 0.1966; 0.6737 0.6636 0.4589; 0.8404 0.9162 0.4482; 0.6917 0.5127 0.6886; 0.8339 0.7582 0.6963; 0.6474 0.6537 0.9326; 0.8540 0.9345 0.9244"}}, "notes_on_the_results": {"doubts": ["In r²SCAN, the rock salt phase distorted past our own limit of 0.40 Å rms. It ended 0.74 Å rms from that lattice's sites."]}, "run_times": ["one phase's search with PET-MAD, and its r²SCAN+rVV10 relaxations in our DFT code, 6 runs (96 atoms): 142 to 2,074 s each on 8 vCPUs (AMD EPYC, Intel Xeon).", "one route's r²SCAN+rVV10 relaxations and elastic bands in our DFT code, with starts and steps from PET-MAD (96 atoms): 1,110 s on 8 vCPUs (Intel Xeon).", "r²SCAN+rVV10 single points in our DFT code, with a search for lower electronic states and Bader charges (96 atoms): 1,090 s on 8 vCPUs (AMD EPYC 9755).", "the phases, bands and saddle relaxed again in r²SCAN, in our DFT code, with steps from PET-MAD (96 atoms): 1,363 s on 8 vCPUs (Intel Xeon).", "r²SCAN single points in our DFT code, with a search for lower electronic states (96 atoms): 410 s on 8 vCPUs (AMD EPYC).", "the phases, bands and saddle relaxed again in PBEsol, in our DFT code, with steps from PET-MAD (96 atoms): 744 s on 8 vCPUs (Intel Xeon).", "PBEsol single points in our DFT code, with a search for lower electronic states (96 atoms): 625 s on 8 vCPUs (Intel Xeon).", "the phases, bands and saddle relaxed again in LDA, in our DFT code, with steps from PET-MAD (96 atoms): 729 s on 8 vCPUs (Intel Xeon).", "LDA single points in our DFT code, with a search for lower electronic states (96 atoms): 1,636 s on 8 vCPUs (Intel Xeon).", "HSE06 single points in our DFT code, with a search for lower electronic states (96 atoms): 3,904 s on 16 vCPUs (Intel Xeon)."]}